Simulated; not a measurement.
{"formula": "GaSb", "space_group": "P4_2/mnm", "property": "refractive index and optical absorption", "method": {"name": "r²SCAN+rVV10 by independent particles, moved to HSE06's gap, without excitons, local fields, phonons or spin–orbit coupling", "program": "dft", "known_error": "In our tests on 54 crystals with direct gaps over 1.2 eV, it missed the refractive index measured below the gap by 3% on average, while Abbe numbers were about a quarter too high, and absorption near the edge was often only half the measured."}, "notes": ["If p, d or f levels of Sb form a band edge, spin–orbit coupling mixes them, which can shrink the spread between polarisations.", "The remaining notes are on the crystal's structure and ground state.", "With spin–orbit coupling a gap in r²SCAN+rVV10 is usually too narrow, so it needn't be nearer the real one than the gap without."], "caution": "Some of these results are doubtful; see the notes after them.", "structure": {"cell": {"a": 7.459, "c": 4.32}, "sites": [["Ga", "4f", 0.1751, 0.1751, 0], ["Sb", "4g", 0.1829, 0.8171, 0]], "relaxed_in": "r²SCAN+rVV10", "starting_structure": "a calculated one from the Alexandria database"}, "values": {"refractive_index_at_long_wavelengths": 3.55, "electronic_permittivity": 12.6, "refractive_index_at_589_nm": 4.21, "refractive_index_at_589_nm_by_polarisation": {"across c": 4.3, "along c": 4.03}, "birefringence_at_long_wavelengths": 0.154, "birefringence_at_589_nm": 0.264, "abbe_number": null, "onset_of_direct_absorption_at_1_per_μm_eV": 1.0, "onset_above_band_gap_eV": 0.28, "onset_of_direct_absorption_at_10_per_μm_eV": 2.14, "direct_absorption_at_589_nm_per_μm": 9.4, "efficiency_of_an_ideal_solar_cell_0.5_μm_thick_by_direct_absorption_percent": 19.5}, "measured": ["Measured on GaSb (cubic, F-43m): electronic permittivity 14.44 (298 K).", "Measured on GaSb (F-43m): electronic permittivity 14.44.", "Measured on GaSb (F-43m): electronic permittivity 14.4 (optical dielectric constant).", "Measured on GaSb (zincblende, F-43m): refractive index 3.82 (298 K).", "Measured on GaSb (F-43m): refractive index 3.9.", "Measured on GaSb (F-43m): refractive index 3.74 (extrapolated to infinite wavelength).", "Measured on GaSb (F-43m): refractive index 3.8 (at 10600 nm, 298 K).", "Measured on GaSb (F-43m): refractive index 3.8 (at 2200 nm).", "Measured on GaSb (F-43m): refractive index 3.74 (long-wavelength limit, n infinity)."], "ground_state": {"method": "r²SCAN+rVV10", "program": "dft", "energy_above_hull_meV_per_atom": 92, "magnetic_order": "none"}, "notes_on_the_results": {"notes": ["Every transition is moved up by 0.33 eV, which makes the least direct gap 0.89 eV, as in HSE06. The band gap in HSE06 is 0.72 eV, and without phonons nothing is absorbed between the two.", "The transition across r²SCAN+rVV10's least direct gap, at Γ, is allowed: its Kane energy 2|p|²/m is 11.36 eV, as a mean over polarisations (17 across c and 0.00 along c). That is summed over the 2 transitions within about 0.03 eV of the lowest. Another strong transition lies only 0.12 eV higher, and isn't counted.", "Some polarisation reaches 1 per μm at 0.95 eV, and at 1.06 eV all of them do, a spread of 0.10 eV. By axis, it is first reached at 0.95 eV across c and 1.06 eV along c.", "Up to 8 eV, the mean ε₂, smoothed, has peaks of 22 at 3.0 eV and 20 at 3.7 eV.", "Light of 589 nm lies above the direct gap, so the index there is the real part of a complex one, which we haven't tested and which can change fast with the wavelength. The mean index rises by 0.7304 from 656 to 486 nm, for an Abbe number of 4.4, which doesn't count, since the crystal absorbs at or near those wavelengths.", "Sunlight (AM1.5G) offers 59.8 mA/cm² above the band gap of 0.72 eV, of which a film 500 nm thick on a mirror, with no reflection at its front, absorbs 48.7 by direct transitions. With only the radiative loss of a perfect absorber with that gap, a film's efficiency would be 19.5%.", "Spin–orbit coupling, which is left out, narrows the least direct gap by 0.24 eV, and may move the onsets by as much. The absorption at 589 nm could then be much stronger. A solar cell's efficiency could be far from this one.", "The onsets share the error of HSE06's gap. In our tests on 27 semiconductors to which it gave under 1 eV, HSE06 missed the measured gap by 0.2 eV on average.", "The remaining notes are on the crystal's structure and ground state.", "The crystal lies 92 meV per atom above another structure of this formula, one from the Materials Project in space group F-43m.", "In r²SCAN+rVV10, a gap as narrow as this crystal's is often half the real one, or less."]}, "run_times": {"this_property": ["HSE06 single point with band energies (8 atoms, 64 k-points, bands at 3 k-points): 28 s on 16 vCPUs (AMD EPYC).", "r²SCAN+rVV10 single point with independent-particle optics, 2 runs (8 atoms, 128 k-points): 17 s (1 k-point for the optics, 14 empty bands) and 3.2 min (43 empty bands) on 4 vCPUs (AMD EPYC).", "Together these used 22 vCPU-minutes."]}}